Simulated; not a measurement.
{"formula": "CuBi", "space_group": "Pmma", "property": "Seebeck coefficient against doping and temperature", "of": {"carriers": "electrons"}, "method": {"name": "Boltzmann equation at a constant relaxation time, on r²SCAN's bands with spin–orbit coupling and without rVV10", "program": "The DFT code and BoltzTraP2 26.3.1", "known_error": "In our tests on six undoped semimetals at 300 K, it had the wrong sign in four, and missed the measured coefficients by 9 to 177 μV/K. In later tests with the DFT code on ScAs and WSi₂, whose bands overlap by over 1 eV, it had the right signs, and missed their small coefficients by up to 7 μV/K. Our only test on a doped crystal whose bands overlap by over 0.1 eV in r²SCAN was Cu₃SbSe₄, which is really a semiconductor, and there it missed measured coefficients by up to 340 μV/K."}, "notes": ["Each mass is that of one parabolic band with as many electrons and the same conductivity or Seebeck coefficient. Those are of the electrons alone, and count the undoped crystal's own among them.", "The values without an axis are for grains of all orientations side by side.", "While one sign of carrier conducts, the coefficient depends on how the relaxation time changes with energy, and not on its length. The second set of values has scattering in proportion to the density of states, which in doped crystals missed measurements by more, nearly always falling short, and sometimes had the wrong sign. Among undoped semimetals it had the measured sign in CoSi, NbP, NbAs, TaAs and ScAs, but on r²SCAN's bands not in Fe₂VAl.", "Doping only moves the Fermi level in the static crystal's bands, which is crude at 10²¹ per cm³. Phonon drag and polarons are left out, and whether the crystal can be so doped or so heated isn't calculated.", "The remaining notes are on the crystal's structure and ground state.", "The measured crystal that matches it was made under high pressure, and may be only metastable at normal pressure."], "caution": "Some of these results are doubtful; see the notes after them.", "values": {"seebeck_coefficient_microvolt_per_K": null}, "structure": {"cell": {"a": 5.12, "b": 4.217, "c": 8.024}, "sites": [["Cu", "2a", 0, 0, 0], ["Cu", "2f", 0.25, 0.5, 0.0784], ["Bi", "2e", 0.25, 0, 0.3115], ["Bi", "2f", 0.25, 0.5, 0.7459]], "relaxed_in": "r²SCAN+rVV10", "starting_structure": "a measured one from the Crystallography Open Database"}, "ground_state": {"method": "r²SCAN+rVV10", "program": "dft", "energy_above_hull_meV_per_atom": 78, "magnetic_order": "none"}, "notes_on_the_results": {"notes": ["The interpolation misses further points by about 14 meV, which is more than our check allows. So the figures are only a guide, and aren't counted as this crystal's values.", "The undoped crystal's own electrons and holes change the coefficient by 10 μV/K or more up to 10²¹ per cm³ at 300 K, up to 10²¹ at 600 K and up to 10²¹ at 900 K, and the second set's often at heavier doping and lower temperature too. Those values hang on the overlap, and on giving electrons and holes the same relaxation time. r²SCAN can close a real gap.", "The bands have an overlap of 2.02 eV, against an overlap of 1.70 eV without spin–orbit coupling. A narrow gap or an overlap can change much with the method, and these results with it.", "Within 0.3 eV of their bottom, the conduction bands have minima at the zone-boundary point k = (0, 0.5, 0.5) (one valley). Here k is in the reciprocal axes of the conventional cell. Valleys with a barrier of under 15 meV between them count as one.", "BoltzTraP2 interpolated the bands from 820 k-points that symmetry leaves distinct, and misses further points in and around the overlap by about 14 meV.", "If the real crystal has a gap, even HSE06 may leave it too narrow or closed, since the structure was relaxed without one, which can move the bonds that set it.", "The undoped values hang on the overlap, and the coefficient above all on the assumption that electrons and holes have the same relaxation time.", "The highest power factor is sought among the dopings of 10¹⁷ to 10²¹ per cm³ that give the coefficient the carriers' own sign, and leave the Fermi level within 0.5 eV of the overlap. At 300, 600 and 900 K its coefficient is under 100 μV/K in size, so the carriers' own conduction of heat would leave a poor thermoelectric.", "The remaining notes are on the crystal's structure and ground state.", "Learned potentials relaxed some other structures of this formula and put them higher, and DFT didn't calculate them, so one may still be lower."]}, "run_times": {"this_property": ["r²SCAN single point, 2 runs (8 atoms): 7 s (48 k-points) and 19 s (504 k-points) on 4 vCPUs (AMD EPYC).", "r²SCAN single point with band energies (8 atoms, 252 k-points, bands at 240 k-points): 14 s on 16 vCPUs (AMD EPYC).", "r²SCAN+SOC single point with band energies, 5 runs (8 atoms, 320 k-points): from 33 s (bands at 54 k-points) to 63 s (bands at 263 k-points) on 16 vCPUs (AMD EPYC), summing to 4.2 min.", "BoltzTraP2, band interpolation and Boltzmann transport (8 atoms, 12 bands, 820 irreducible k-points): 29 s on 4 vCPUs (Intel Xeon).", "BoltzTraP2, band interpolation and search for valleys (8 atoms, 12 bands, 820 irreducible k-points): 23 s on 4 vCPUs (Intel Xeon).", "Together these used 76 vCPU-minutes."]}}